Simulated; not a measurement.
{"formula": "Li4CuAl3O8", "space_group": "R-3m", "property": "effective masses", "method": {"name": "r²SCAN without spin–orbit coupling or phonons, as the bare bands' conductivity masses, averaged over each edge's carriers at 300 K", "program": "The DFT code and BoltzTraP2 26.3.1", "known_error": "We have no test on magnets, whose masses depend strongly on the functional."}, "notes": ["A carrier's mass is the harmonic mean over directions.", "The distance to the next band is the least at one k-point, among the states within 0.1 eV of the edge.", "The masses are averaged over magnetic domains.", "The moments are held in their order, which a real crystal may have lost at 300 K. Another order, even of nearly the same energy, can halve or double a heavy mass.", "The calculated cell is nearly 8 copies of a smaller one. That folds the bands, so the next band can be the same one, brought from another wavevector.", "The remaining notes are on the crystal's structure and ground state.", "r²SCAN can choose the wrong magnetic order, or give one to a crystal that really has none."], "caution": "Some of these results are doubtful; see the notes after them.", "structure": {"cell": {"a": 5.637, "c": 14.205}, "sites": [["Li", "3a", 0, 0, 0], ["Li", "9e", 0.5, 0, 0], ["Cu", "3b", 0, 0, 0.5], ["Al", "9d", 0.5, 0, 0.5], ["O", "6c", 0, 0, 0.239], ["O", "18h", 0.1612, 0.8388, 0.0937]], "relaxed_in": "r²SCAN", "starting_structure": "a calculated one, made by putting other elements into a structure from the Materials Project or the Crystallography Open Database and relaxing it with the learned potential PET-OMat"}, "values": {"electron_mass_mₑ": 2.9, "electron_masses_by_direction_mₑ": {"in the ab plane": 2.0, "along c": 26}, "electron_density_of_states_mass_mₑ": 4.5, "effective_density_of_conduction_states_at_300_K_per_cm3": 2.4e+20, "distance_to_the_next_conduction_band_of_its_spin_eV": 0.2, "hole_mass_mₑ": 1.7, "hole_masses_by_direction_mₑ": {"in the ab plane": 1.4, "along c": 2.9}, "hole_density_of_states_mass_mₑ": 3.3, "effective_density_of_valence_states_at_300_K_per_cm3": 1.5e+20, "distance_to_the_next_valence_band_of_its_spin_eV": 0.39}, "ground_state": {"method": "r²SCAN", "program": "dft", "energy_above_hull_meV_per_atom": 9, "magnetic_order": "antiferromagnetic"}, "notes_on_the_results": {"notes": ["The gap of these bands, 1.10 eV, is well under HSE06's, 2.66, but HSE06 can overstate the gaps of such compounds, so either may be the nearer.", "The remaining notes are on the crystal's structure and ground state.", "A non-collinear magnetic order, of which none was calculated, is likely to be lower.", "Without a U, the gap in r²SCAN of a compound with moments on an open d shell can be several times too narrow."]}, "run_times": {"this_property": ["r²SCAN single point with band energies, 5 runs (32 atoms, 150 k-points, spin-polarised): from 21 s (bands at 288 k-points) to 69 s (bands at 320 k-points) on 16 vCPUs, summing to 4.0 min.", "BoltzTraP2, band interpolation and Boltzmann transport (32 atoms, 8 bands, 568 irreducible k-points): 6 s on 4 vCPUs (Intel Xeon).", "Together these used 65 vCPU-minutes."]}}